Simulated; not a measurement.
{"formula": "Ba2InO3F", "space_group": "P4/nmm", "property": "Seebeck coefficient against doping and temperature", "of": {"carriers": "holes"}, "method": {"name": "Boltzmann equation at a constant relaxation time, on r²SCAN's bands with spin–orbit coupling", "program": "The DFT code and BoltzTraP2 26.3.1", "known_error": "In our only tests with gaps over 1 eV in r²SCAN, on three oxides and TiCoSb, whose gaps reach 2.2 eV, it fell short of all 14 measured coefficients, typically by a third. Our checks add no k-points between the lines that a note describes, so a value can occasionally be off by several times what they show, above all where many bands cross near an edge, as in a supercell."}, "notes": ["Each mass is that of one parabolic band with as many holes and the same conductivity or Seebeck coefficient.", "While one sign of carrier conducts, the coefficient depends on how the relaxation time changes with energy, and not on its length. The second set of values has scattering in proportion to the density of states, which in doped crystals missed measurements by more, nearly always falling short, and sometimes had the wrong sign.", "The highest power factor is sought among the dopings of 10¹⁷ to 10²¹ per cm³ that give the coefficient the carriers' own sign, and leave the Fermi level within 0.5 eV of the gap.", "Doping only moves the Fermi level in the static crystal's bands, which is crude at 10²¹ per cm³. Phonon drag and polarons are left out, and whether the crystal can be so doped or so heated isn't calculated.", "The remaining notes are on the crystal's structure and ground state.", "The gap in r²SCAN is typically 20 to 30% too narrow, by our tests."], "caution": "Some of these results are doubtful; see the notes after them.", "structure": {"origin_choice": 2, "cell": {"a": 4.178, "c": 13.923}, "sites": [["Ba", "2c", 0.25, 0.25, 0.1021], ["Ba", "2c", 0.25, 0.25, 0.3801], ["In", "2c", 0.25, 0.25, 0.7663], ["O", "2c", 0.25, 0.25, 0.9179], ["O", "4f", 0.75, 0.25, 0.2591], ["F", "2c", 0.25, 0.25, 0.5743]], "relaxed_in": "r²SCAN", "starting_structure": "a calculated one from the Materials Project"}, "values": {"net_doping_per_cm3": [1e+18, 1e+19, 1e+20, 1e+21], "seebeck_coefficient_microvolt_per_K": {"300 K": [558, 360, 162, 25], "600 K": [617, 419, 221, 54], "900 K": [656, 457, 260, 87]}, "seebeck_coefficient_with_scattering_by_density_of_states_microvolt_per_K": {"300 K": [554, 355, 156, 11], "600 K": [605, 406, 207, 25], "900 K": [634, 435, 236, 42]}, "seebeck_coefficient_by_axis_microvolt_per_K": {"a": {"300 K": [558, 360, 162, 25], "600 K": [617, 419, 221, 54], "900 K": [656, 457, 260, 87]}, "c": {"300 K": [null, null, null, 26], "600 K": [null, null, null, 448], "900 K": [1143, 945, 748, 529]}}, "conductivity_over_relaxation_time_1e18_per_ohm_m_s": {"300 K": [0.032, 0.31, 3.1, 24], "600 K": [0.03, 0.3, 2.9, 23], "900 K": [0.027, 0.27, 2.7, 21]}, "conductivity_over_relaxation_time_by_axis_1e18_per_ohm_m_s": {"a": {"300 K": [0.047, 0.47, 4.7, 36], "600 K": [0.044, 0.44, 4.4, 34], "900 K": [0.041, 0.41, 4.0, 32]}, "c": {"300 K": [null, null, null, 0.00031], "600 K": [null, null, null, 0.00065], "900 K": [9.9e-07, 1e-05, 0.00011, 0.0038]}}, "fermi_level_below_the_valence_band_top_eV": {"300 K": [-0.12, -0.06, 0.02, 0.25], "600 K": [-0.27, -0.15, -0.02, 0.24], "900 K": [-0.44, -0.26, -0.07, 0.22]}, "conductivity_mass_in_electron_masses": {"300 K": [0.89, 0.89, 0.91, 1.2], "600 K": [0.95, 0.95, 0.97, 1.2], "900 K": [1.0, 1.0, 1.1, 1.3]}, "seebeck_mass_in_electron_masses": {"300 K": [1.6, 1.6, 1.5, 0.84], "600 K": [1.3, 1.3, 1.2, 0.92], "900 K": [1.2, 1.2, 1.1, 1.0]}, "highest_power_factor_over_relaxation_time_1e10_W_per_m_K2_s": {"300 K": 8.2, "600 K": 15, "900 K": 22}, "doping_at_that_power_factor_per_cm3": {"300 K": 9e+19, "600 K": 2e+20, "900 K": 3e+20}, "seebeck_coefficient_at_that_power_factor_microvolt_per_K": {"300 K": 172, "600 K": 172, "900 K": 171}, "gap_of_these_bands_eV": 2.83}, "ground_state": {"method": "r²SCAN", "program": "dft", "energy_above_hull_meV_per_atom": 0, "magnetic_order": "none"}, "notes_on_the_results": {"notes": ["The bands have a gap of 2.83 eV, against a gap of 2.83 eV without spin–orbit coupling.", "The sums count the calculated bands' states within 1.2 eV of the band edges, with BoltzTraP2's limit on the Fermi function's argument (fd._FD_XMAX) set to 60. For the second set, our script finds the mean squared velocity at each energy in bins of 0.005 meV, on up to eight randomly shifted k-meshes.", "BoltzTraP2 interpolated the bands from 210 k-points that symmetry leaves distinct, and misses further points near the edges by about 1 meV. The crystal's lattice planes lie up to 13.9 Å apart, so each k-point near a band edge was put on a line of 12 across the zone, at right angles to those planes. As a check, the sums were repeated with lines of half as many, and with a Fourier series that is smoother from one line to the next, each time with other random shifts. That changes the given tables of Seebeck coefficients and conductivities by 5% or less, with a coefficient's size taken as at least 86 μV/K and at most 500. Any that it changes by over 5%, or doesn't give, is null, as is an axis's coefficient wherever its conductivity is. So is any mass or power factor that rests on one, or itself changes by over 10%, or whose best doping isn't settled.", "The values without an axis are for grains of all orientations side by side. It can conduct under 5% as well along c as it does at best, so the coefficient there is of little use."]}, "run_times": {"this_property": ["r²SCAN+SOC single point with band energies, 3 runs (14 atoms, 36 k-points): from 10 s (bands at 17 k-points) to 26 s (bands at 79 k-points) on 16 vCPUs (AMD EPYC), summing to 52 s.", "r²SCAN+SOC single point with band energies (14 atoms, 36 k-points, bands at 130 k-points): 36 s on 16 vCPUs (Intel Xeon).", "BoltzTraP2, band interpolation and Boltzmann transport, 3 runs (14 atoms, 13 bands): from 14 s (141 irreducible k-points) to 16 s (210 irreducible k-points) on 4 vCPUs (AMD EPYC), summing to 46 s.", "Together these used 27 vCPU-minutes."]}}